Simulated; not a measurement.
{"formula": "CsRb2NpO5", "space_group": "Immm", "property": "spin–orbit splittings at the band edges", "method": {"name": "r²SCAN with spin–orbit coupling", "program": "dft", "known_error": "In our tests on 11 semiconductors with no atom heavier than tellurium, r²SCAN's split-off energies were typically 5% under the measured ones (in Carrier and Wei, arXiv:cond-mat/0403409), while its gaps are usually too narrow, and its spin splittings have had only one test against measurement (Sakano et al., arXiv:1205.3005)."}, "notes": ["The bands, and so the gap, were made self-consistent with spin–orbit coupling, with no atom moved.", "The crystal has an inversion, which with time reversal keeps every level twofold, so no band's spins are split.", "Coordinates of k are in the reciprocal axes of the conventional cell.", "The remaining notes are on the crystal's structure and ground state.", "Where empty 5f levels set the gap, that in r²SCAN can be far narrower than a hybrid functional's, and we haven't tested it against measurement.", "With spin–orbit coupling a gap in r²SCAN is usually too narrow, so it needn't be nearer the real one than the gap without."], "caution": "Some of these results are doubtful; see the notes after them.", "structure": {"cell": {"a": 4.378, "b": 6.641, "c": 12.747}, "sites": [["Cs", "2a", 0, 0, 0], ["Rb", "4j", 0.5, 0, 0.2723], ["Np", "2c", 0.5, 0.5, 0], ["O", "2d", 0.5, 0, 0.5], ["O", "8l", 0, 0.2049, 0.3907]], "relaxed_in": "r²SCAN", "starting_structure": "a calculated one from the Alexandria database"}, "values": {"r²SCAN_gap_without_the_coupling_eV": 1.32, "r²SCAN_gap_with_the_coupling_eV": 0.9, "valence_top_at": "zone-boundary point k = (0, 0, 1)", "conduction_bottom_at": "zone-boundary point k = (0.5, 0, 0.5)", "valence_spin_splitting_meV": 0, "valence_spin_splitting_coefficient_α_eV_Å": 0, "conduction_spin_splitting_meV": 0, "conduction_spin_splitting_coefficient_α_eV_Å": 0}, "ground_state": {"method": "r²SCAN", "program": "dft", "energy_above_hull_meV_per_atom": 0, "magnetic_order": "none"}, "notes_on_the_results": {"notes": ["Without the coupling, the valence edge at the zone-boundary point k = (0, 0, 1) has three levels within 219 meV. With it, the second pair of levels there lies 85 meV lower than the first, and the third 913 meV lower. The closest fit to one threefold level has a split-off energy of 857 meV. That doesn't count as a value, since without the coupling another level lies 512 meV lower, and the coupling here may be strong enough to mingle the two.", "Without the coupling, the conduction edge isn't a threefold level that lies clear of the other bands, so it gets no split-off energy."]}, "run_times": {"this_property": ["r²SCAN+SOC single point with band energies (9 atoms, 48 k-points, with a search for the band edges over many further k-points): 1.9 min on 16 vCPUs (Intel Xeon)."]}}